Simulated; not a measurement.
{"formula": "Sr2MnNpSe5", "space_group": "Cmc2_1", "property": "magnetic ground state among collinear orders", "method": {"name": "r²SCAN+rVV10", "program": "dft", "known_error": "On compounds of Ce, Yb and the actinides in our tests, it told rightly whether a magnet has a net moment or is an antiferromagnet in 29 of 41, and gave moments to 30 of 43 that have no magnetic order."}, "notes": ["The moments are spins alone, and a site's is that within a sphere whose radius is about 0.4 of its atom's shortest bond.", "A label such as Se1 counts that element's sites, in the structure's order.", "The values with spin–orbit coupling rest on a further run, with no atom moved and the spins started along c. All the others leave it out. A small change in an actinide's spin doesn't show that the coupling matters little.", "A partly filled 5f shell has several states in r²SCAN, and a calculation can end in one that is up to 0.1 eV per atom above the lowest, with another gap and another ranking of the magnetic orders.", "The moments on neptunium are the spins alone, without the orbital moment, which opposes the spin and is usually as large or larger. The real moments on neptunium, and their order, may be quite different, or they may vanish.", "r²SCAN puts the filled 5f levels of neptunium too high and the empty ones too low, so the real gap may be much wider than r²SCAN's."], "caution": "Some of these results are doubtful; see the notes after them.", "structure": {"cell": {"a": 4.221, "b": 17.842, "c": 12.903}, "sites": [["Sr", "4a", 0, 0.1072, 0], ["Sr", "4a", 0, 0.1239, 0.3649], ["Mn", "4a", 0, 0.4475, 0.2435], ["Np", "4a", 0, 0.2076, 0.6626], ["Se", "4a", 0, 0.0516, 0.6376], ["Se", "4a", 0, 0.287, 0.014], ["Se", "4a", 0, 0.3093, 0.3128], ["Se", "4a", 0, 0.3625, 0.6793], ["Se", "4a", 0, 0.4962, 0.9153]], "relaxed_in": "r²SCAN+rVV10", "starting_structure": "a calculated one from the Alexandria database"}, "values": {"magnetic_order": "ferromagnetic", "kind_of_order_is_decided_in_this_method": true, "net_moment_μB_per_formula_unit": 8.0, "magnetisation_T": 0.38, "site_moments_μB": {"Mn": 4.14, "Np": 3.18, "Se1": -0.03, "Se2": -0.05, "Se4": -0.05}, "with_spin_orbit": {"sizes_of_spin_moments_μB": {"Mn": 4.15, "Np": 2.99}, "net_spin_moment_μB_per_formula_unit": 7.87}, "without_it_on_the_same_k_points": {"sizes_of_spin_moments_μB": {"Mn": 4.14, "Np": 3.18}, "net_spin_moment_μB_per_formula_unit": 8.0}, "list_of_orders": [{"order": "parallel spins", "energy_meV_per_magnetic_atom": 0}, {"order": "spins opposed in none of the Mn–Np pairs at 3.63 Å, none at 6.24 Å and all of the Mn–Mn pairs at 6.72 Å", "energy_meV_per_magnetic_atom": 1.8}, {"order": "spins opposed in half of the Mn–Np pairs at 3.63 Å, none at 6.24 Å and all of the Mn–Mn pairs at 6.72 Å", "energy_meV_per_magnetic_atom": 5.7}, {"order": "spins opposed in all of the Mn–Np pairs at 3.63 Å, none at 6.24 Å and all of the Mn–Mn pairs at 6.72 Å", "energy_meV_per_magnetic_atom": 38}, {"order": "Mn opposed to Np (spins opposed in all of the Mn–Np pairs at 3.63 Å, all at 6.24 Å and none of the Mn–Mn pairs at 6.72 Å)", "energy_meV_per_magnetic_atom": 130}]}, "ground_state": {"method": "r²SCAN+rVV10", "program": "dft", "energy_above_hull_meV_per_atom": 24}, "notes_on_the_results": {"notes": ["By their coarse meshes of k-points, the list's energies can be several meV off.", "This is the lowest state found from 15 collinear starts. The list's distances and energies, per Mn or Np atom, are from rougher runs with fewer k-points, on the structure relaxed from parallel spins. With the full k-points, and relaxed only where that promised a gain, the best other state lies 1.9 meV per Mn or Np atom higher. The list leaves out further states, from +6.5 up."]}}